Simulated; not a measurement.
{"formula": "PbCo2SbO6", "space_group": "R3", "property": "Bader charges", "method": {"name": "r²SCAN+U (U = 2.3 eV on Co), with Bader's analysis of the density", "program": "our DFT code", "known_error": "In our tests on over 100 crystals, our DFT code's and VASP's mean charges of an element differed by 0.01 e in the median, and by about 0.3 e at most, in perchlorates, where our DFT code's match a calculation with all the electrons."}, "notes": ["Sites are numbered by element in the order of the structure's list, and are given only where an element's atoms differ by 0.05 e or more.", "A Bader charge is not an oxidation state: in a salt it's usually smaller, and in an alloy it also counts how the atoms share the space.", "Our own script averages the atoms' charges, and gives any maximum of the density on a bond between two like atoms of a non-metal or metalloid to those atoms.", "The values leave out spin–orbit coupling.", "The remaining notes are on the crystal's structure and ground state.", "In our tests on oxides, the gap in r²SCAN with a U missed measured ones by 0.5 eV on average, and was about as often too wide as too narrow.", "r²SCAN+U can choose the wrong magnetic order, or give one to a crystal that really has none."], "values": {"mean_charges_e": {"Pb": 1.51, "Co": 1.43, "Sb": 2.97, "O": -1.22}, "charges_of_unlike_sites_e": {"Co1": 1.49, "Co2": 1.36}, "mean_basin_volumes_Å3": {"Pb": 25.3, "Co": 8.4, "Sb": 9.3, "O": 14.0}}, "structure": {"cell": {"a": 5.177, "c": 17.758}, "sites": [["Pb", "3a", 0, 0, 0], ["Co", "3a", 0, 0, 0.1741], ["Co", "3a", 0, 0, 0.8242], ["Sb", "3a", 0, 0, 0.5064], ["O", "9b", 0.006, 0.6798, 0.2292], ["O", "9b", 0.0126, 0.3689, 0.7798]], "relaxed_in": "r²SCAN+U (U = 2.3 eV on Co)", "starting_structure": "a calculated one from the Alexandria database"}, "ground_state": {"method": "r²SCAN+U", "program": "our DFT code", "energy_above_hull_meV_per_atom": 64, "magnetic_order": "antiferromagnetic"}, "run_times": {"this_property": ["Our DFT code, r²SCAN+U single point with Bader charges (40 atoms, 128 k-points, spin-polarised): 29 min on 16 vCPUs (Intel Xeon)."]}}